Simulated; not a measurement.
{"step": "TaF* → Ta* + F*", "covered_by": "C*, 13 in the cell, or 9.3 a nm²", "face": "Al₃Ta(110)", "about": "Part of a network of reactions for the thermal atomic layer deposition of Al3Ta on itself. The slab was cut from the crystal at rev-vdW-DF2's lattice (a = 3.846, c = 8.550 Å), and is 8.1 Å thick, with its lowest 57% of atoms held and Al outermost. In rev-vdW-DF2 it had the lowest surface energy of 23 endings of 9 low-index faces that aren't polar, each in its smallest cell, at chemical potentials midway between those of the film's equilibria with its two neighbouring solids. In rev-vdW-DF2's tests of this slab with Cl, CO and an adatom, a finer k-mesh than the energies' moved an energy of adsorption by up to 0.01 eV (0.7%), a wider cell (where the site was the same) by 0.01 eV (0.6%), and more held layers by 0.04 eV (2.3%), where the percentages are of those energies' mean size.", "method": "Plane-wave PAW DFT in our DFT code. rev-vdW-DF2 made the structures and vibrations, from starts that learned potentials proposed, and r²SCAN+rVV10, optB88-vdW and RPBE are single points on those structures. optB88-vdW is close kin to rev-vdW-DF2, so their agreement shows little. RPBE has no dispersion, so it binds large fragments too weakly, to the slab and to each other. A star marks what is adsorbed. Energies are electronic, with no zero-point energy unless they say so. PET-MAD ran with D3 dispersion. The slab is Al66Ta18, with its lowest 48 atoms held, in a cell of 1.40 nm² by 25 Å, with a dipole correction. Its k-mesh is 2×2 shifted for structures and 3×3 for energies, which are extrapolated from a Gaussian smearing of 0.2 eV. Each energy had a search for lower electronic states. rev-vdW-DF2's also tested for a magnet, and the other methods have spin only where it found one. In a bond or a structure the slab's atoms are marked (s) and the layer's (l), and z is from the slab's highest atom under the layer alone. Atoms count as bonded within 1.22 times the sum of their covalent radii plus 0.1 Å, and hollows of different stacking aren't told apart. Wavenumbers are with the slab held still, so by the reduced mass the stretch of a bond to one of its atoms is too low, by up to about half where that atom is much the lighter. The layer is held still too, so the stretch of a heavy atom's bond to one of its light atoms can be several times too low. The layer's copies are spectators, and whatever the equation names is added to them. Every structure has that same count, which stay whole on the slab but are arranged anew, and its energy is taken against the layer alone, as its own search arranged it, which needn't be the lowest way. What is added can squeeze the spectators into the rest of a small cell, which can cost more than on a wide face at this coverage. Only a metal atom that is added, bare or in a complex, may bond to spectators, and not if one of its ligands is their like. Any other bond to one counts as another species, and so as another step. Whether such a layer would form, or last at a process's temperature, isn't tested here. Each reactant and product is at its lowest found, in a cell of its own with the whole layer.", "the_layer_alone_in_rev-vdW-DF2": {"copies_by_their_bonds": {"C to 4 Al and 1 Ta": 7, "C to 3 Al and 1 Ta": 4, "C to 5 Al and 2 Ta": 1, "C to 4 Al and 2 Ta": 1}, "copies_under_a_slab_atom": 6, "it_rebuilds_the_face": "It moves atoms of the slab by up to about 1.7 Å."}, "search": "The learned potential PET-MAD began 18 scans and 40 guesses with the bonds half made, tried tops in 80 further arrangements of the spectators, and refined the lowest. DFT tried 3 of its lowest paths, and a lower one may exist. Moves between sites, of the spectators too, are taken to be faster than the step.", "known_errors": ["Against 15 barriers of small molecules on Ru, Rh, Ir and NiAl, derived from measurements (three are those of functionals that match molecular beams, one of them RPBE), the mean absolute error was 0.41 eV (46% of the mean size) in rev-vdW-DF2, 0.50 (55%) in r²SCAN+rVV10, 0.35 (39%) in optB88-vdW and 0.16 (18%) in RPBE. On average rev-vdW-DF2 put the 7 from the gas 0.56 eV (77%) too low, the 5 splittings on the surface 0.29 eV (31%) too low and the 3 recombinations 0.28 eV (22%) too high. In rev-vdW-DF2, 29 differences between them of over 0.2 eV (0.87 on average) were 58% off, and 86% had the right sign. So rev-vdW-DF2 missed our pass mark (0.2 eV and 25%, with differences under 50% off and 85% right in sign). RPBE met it. Trends between faces are barely tested. No measured case had a halogen, a precursor or a large ligand, or was on Mo or a silicide.", "In all 26 whole reactions that were checked against tabulated enthalpies (of metal halides, carbonyls and RuO₄), all four methods put the way from the gaseous precursor to the film too far uphill, by a mean 1.6 to 1.9 eV a molecule (47% to 57% of the mean size). Their spread doesn't show this error, and how it's shared among the steps is unknown.", "That check is of clean faces. Among spectators only two values were checked, water's binding among O on Ru and CO's barrier to burning among O on Rh (with 0.44 of a layer, against the measured 0.5), and the mean absolute error was 0.18 eV (20% of the mean size) in rev-vdW-DF2, 0.33 (37%) in r²SCAN+rVV10, 0.18 (21%) in optB88-vdW and 0.27 (30%) in RPBE. These are too few for a pass.", "A lower arrangement may exist. A fragment that is no step's reactant has seldom had such a start.", "Of 161 random states and tops on covered faces, a search twice as long from another seed found one lower by over 0.1 eV for 29 (18%), by 1.12 eV at most, and only a higher one for 25. It found one for 1 of the 2 that had none.", "In 14 random cases with no spin in the narrower cells, VASP's r²SCAN+rVV10 gave the saddles' heights over their two ends within 0.008 eV of this program's on average (1.0% of their mean size), and 0.04 eV at worst."], "outcome": "The top is a saddle that was converged on DFT's forces, with a negative curvature along its mode. DFT relaxations from its two sides gave the structures before and after it. Those could stop at 0.05 eV/Å, so either may be a shelf and no true minimum.", "top_above_the_reactants_eV": {"covered": {"r²SCAN+rVV10": 1.81, "optB88-vdW": 1.61, "RPBE": 1.7}, "clean": {"rev-vdW-DF2": 0.94, "r²SCAN+rVV10": 1.2, "optB88-vdW": 0.9, "RPBE": 1.13}}, "top_above_the_products_eV": {"covered": {"r²SCAN+rVV10": 2.9, "optB88-vdW": 2.3, "RPBE": 2.36}, "clean": {"rev-vdW-DF2": 0.29, "r²SCAN+rVV10": 0.32, "optB88-vdW": 0.29, "RPBE": 0.3}}, "reaction_energy_eV": {"covered": {"rev-vdW-DF2": -0.77, "r²SCAN+rVV10": -1.08, "optB88-vdW": -0.69, "RPBE": -0.66, "range": "0.42 eV, 53% of their mean size (0.39 eV without RPBE)", "signs": "agree"}, "clean": {"rev-vdW-DF2": 0.64, "r²SCAN+rVV10": 0.88, "optB88-vdW": 0.62, "RPBE": 0.83}}, "rise_of_the_top_from_the_clean_face_eV": {"r²SCAN+rVV10": -1.65, "optB88-vdW": -1.49, "RPBE": -1.62, "signs": "agree"}, "rates": {"about": "By transition-state theory, at kT/h over the highest in free energy of the top and the two sides, with no tunnelling, diffusion or count of equivalent paths. Where two fragments meet, a constant is per site, and is to be multiplied by both coverages. The adsorbate's atoms vibrate harmonically on a rigid slab, with imaginary modes and those under 50 cm⁻¹ raised to that, which understates the entropy of what is loosely bound. They leave out the layer's own vibrations and the entropy of its arrangements.", "°C": [200, 300, 400], "forward": {"rev-vdW-DF2_zero_point_change_to_the_top_eV": -0.01, "rev-vdW-DF2_prefactor_over_the_top_at_300_°C_per_s": "2.5e+12", "log10_rate_constant_per_s": {"rev-vdW-DF2": [-4.9, -1.9, 0.2], "r²SCAN+rVV10": [-6.8, -3.5, -1.1], "optB88-vdW": [-4.7, -1.7, 0.4], "RPBE": [-5.6, -2.5, -0.3], "range": [2.1, 1.8, 1.5], "range_without_RPBE": [2.1, 1.8, 1.5]}}, "backward": {"rev-vdW-DF2_zero_point_change_to_the_top_eV": 0.0, "rev-vdW-DF2_prefactor_over_the_top_at_300_°C_per_s": "3.5e+12", "log10_rate_constant_per_s": {"rev-vdW-DF2": [-13.0, -8.6, -5.4], "r²SCAN+rVV10": [-18.3, -12.9, -9.1], "optB88-vdW": [-12.0, -7.7, -4.7], "RPBE": [-12.5, -8.2, -5.1], "range": [6.3, 5.2, 4.4], "range_without_RPBE": [6.3, 5.2, 4.4]}}}, "in_rev-vdW-DF2": {"apart": {"TaF*": "Ta to 2 Al and 1 Ta; Ta to a spectator's C (×3)", "Ta*": "Ta to 6 Al and 1 Ta; Ta to a spectator's C (×4)", "F*": "F to 2 Al"}, "along_the_path": {"before": {"eV_against_the_top_on_the_structures_mesh": -0.33, "parting_Ta1–F2_Å": 2.16, "bonded": "Ta to 3 Al and 1 Ta; F to 1 Al; Ta to a spectator's C (×3)"}, "top": {"eV_against_the_top_on_the_structures_mesh": 0.0, "parting_Ta1–F2_Å": 3.64, "bonded": "Ta to 2 Al and 1 Ta; F to 1 Al; Ta to a spectator's C (×3)"}, "after": {"eV_against_the_top_on_the_structures_mesh": 0.0, "parting_Ta1–F2_Å": 4.02, "bonded": "Ta to 2 Al and 1 Ta; F to 1 Al; Ta to a spectator's C (×3)"}}, "at_the_top": {"bonds_to_the_slab_Å": {"Ta1–Al(s)": [2.65, 2.85], "Ta1–Ta(s)": [2.92], "F2–Al(s)": [1.7]}, "bader_charge_e": "not given, as its basins were doubtful", "work_function_eV": {"the_layer_alone": 3.86, "with_it": 4.24}, "wavenumbers_cm-1": "94 104 171 181 196 557", "to_the_nearest_spectators_Å": ["Ta1–C(l) 2.00", "Ta1–C(l) 2.00", "Ta1–C(l) 2.05"], "structure_Å": "Ta1 0.00 0.00 0.13; F2 -0.38 -3.29 1.65; Ta(s) -0.79 -0.50 -2.64; Al(s) 1.92 0.07 -1.98; Al(s) 0.15 2.14 -1.43; Al(s) -0.44 -3.44 -0.04; C(l) 1.58 1.16 -0.26; C(l) 0.31 -1.70 -0.88; C(l) -1.48 1.07 -0.81"}}, "doubts": ["Some of these results are doubtful; see the notes after them."], "notes_on_the_results": {"doubts": ["TaF*, with the layer, moves an atom of the slab by about 1.83 Å, so it doesn't simply lie on the face as that was cut.", "In rev-vdW-DF2 1 of 5 starts of TaF* didn't stay as they were. The lowest of those moved an atom of the surface by 2.4 Å, 0.24 eV above the given state.", "Ta*, with the layer, moves an atom of the slab by about 1.8 Å, so it doesn't simply lie on the face as that was cut.", "F*, with the layer, moves an atom of the slab by about 2.06 Å, so it doesn't simply lie on the face as that was cut.", "On a rigid slab the saddle has no imaginary mode, so its lowest one is left out of the rates.", "The top, with the layer, moves an atom of the slab by about 1.89 Å, so it doesn't simply lie on the face as that was cut.", "In rev-vdW-DF2 the minimum just after the top is shallow, and lies about 2.40 eV above the products' own states. The way on from there wasn't followed, so the barrier may be too low."]}, "run_times": ["a search for a fragment's layers with the learned potential PET-MAD (102 atoms): 2,537 s on 16 vCPUs (AMD EPYC).", "anneals by molecular dynamics, and relaxations with a learned potential, and not DFT (97 atoms): 112 s on one shared H100.", "relaxations with a learned potential, and not DFT (97 atoms): 2 s on one shared H100.", "rev-vdW-DF2 relaxation of a slab in our DFT code, 5 runs (97 atoms): 92 to 288 s each on 16 vCPUs (AMD EPYC, Intel Xeon).", "rev-vdW-DF2 single point on a slab in our DFT code, with a search for lower electronic states, 4 runs (97 to 99 atoms): 45 to 299 s each on 16 vCPUs (AMD EPYC, Intel Xeon).", "a search for a fragment's poses with the learned potential PET-MAD (86 atoms): 239 s on 16 vCPUs (Intel Xeon).", "a search for a step's saddles with the learned potential PET-MAD, 2 runs (86 to 99 atoms): 444 to 1,961 s each on 16 vCPUs (AMD EPYC, Intel Xeon).", "a search for a fragment's poses among spectators with the learned potential PET-MAD (99 atoms): 874 s on 16 vCPUs (Intel Xeon).", "rev-vdW-DF2 search for a saddle and its ends in our DFT code, with the learned potential PET-MAD choosing the steps (99 atoms): 1,399 s on 16 vCPUs (Intel Xeon).", "r²SCAN+rVV10 single point on a slab in our DFT code, with a search for lower electronic states, 2 runs (97 to 99 atoms): 129 to 309 s each on 16 vCPUs (AMD EPYC, Intel Xeon).", "optB88-vdW single point on a slab in our DFT code, with a search for lower electronic states, 2 runs (97 to 99 atoms): 51 to 92 s each on 16 vCPUs (AMD EPYC, Intel Xeon).", "RPBE single point on a slab in our DFT code, with a search for lower electronic states, 2 runs (97 to 99 atoms): 43 to 54 s each on 16 vCPUs (AMD EPYC).", "rev-vdW-DF2 force constants of an adsorbate by finite differences in our DFT code (99 atoms): 158 s on 16 vCPUs (AMD EPYC)."]}